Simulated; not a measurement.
{"case": "S in place of Si at the interface of NiSi(101) on Si(111)", "method": "The results below are calculated by density functional theory, and not measured. Each follows the name of its functional. The learned potential PET-MAD relaxed 276 starting structures. From its lowest, undistorted sites and displacements of the best, r²SCAN in our DFT code (PAW, 500 eV, Gaussian smearing of 0.1 eV) relaxed 24 to 0.02 eV/Å on a shifted 3×3 k-mesh, and gave the listed sites' values on 6×6. The slab has a dipole correction. Its two ends are held, at the distance that PET-MAD's relaxation or else the clean cell gave, unless r²SCAN's stress across it was over 0.3 GPa and so reset that. HSE06, also in our DFT code, ran on the whole cell at r²SCAN's structures. Its value is its difference from r²SCAN on 4×4, added to r²SCAN's. Taking that on 3×3 instead moves the energies and shifts that are given by up to 0.02 eV. For 4 of HSE06's sites our DFT code warned that a state with a gap or unpaired electrons might lie lower, which wasn't pursued. Band edges are the bulk crystal's in the same functional, placed in the cell by the potential at its atoms. For the lower density, only each region's lowest site, and any undistorted rival of a distorted one, were relaxed again by r²SCAN in a wider cell, with spin where they had it and values on 3×3. The meshes leave a change of under about 0.03 eV between the densities unresolved. A site has spin only where a moment is given. Nothing has spin–orbit coupling.", "check_against_measurements": "This method failed its check against measurements: r²SCAN missed 14 segregation and partition energies at silicides and germanides by 0.46 eV (root mean square), against 0.28 eV for guessing zero, though nearly all of those rest on one study each and about half weren't at equilibrium. Its shifts at the lowest site missed 22 measured changes in the effective barrier, mostly at unknown densities of dopant, by 0.26 eV, against 0.29 eV for guessing no change, and had the right sign for only 11 of the 15 that were 0.1 eV or more. No measurement tested the segregation energy from the semiconductor's interior, which site is lowest, the barriers themselves, or any value in HSE06 or at the lower density.", "numerical_checks": "In 24 cases at contacts, r²SCAN single points in VASP came within 0.08 eV of our DFT code's for one segregation energy each and any shift, and a finer k-mesh moved those by up to 0.04 eV. A longer search found no lower site for that energy but for a form of Se in Si that only a dense sheet can take. A slab thinner by a fifth moved four dopants' energies at one contact by up to 0.07 eV from the semiconductor's interior and 0.13 eV from the metal's.", "limits": "This is one ordered interface at 0 K, with one dopant atom in each cell. It has no steps, dislocations, vacancies, clusters or second phases, which can dominate a real sample, and nothing tests whether so much of the dopant would dissolve.", "interface": "Calculated figures here are r²SCAN's, unless another method is named. NiSi (MnP type, space group Pnma, with a = 5.11, b = 3.35 and c = 5.57 Å before straining) is laid with its (101) face on Si(111), and its [1 0 −1] direction along the semiconductor's [1 0 −1]. The semiconductor has r²SCAN's own lattice, and the contact is strained to fit it, by +1.9% along that direction and −0.4% across it. That leaves it under a mean tension of 2.4 GPa, which a relaxed film lacks. That stress lowers a dopant's energy inside the contact by about 0.08 eV for each 5 Å³ that it adds, and does the opposite for one that shrinks the crystal. This orientation was picked because it fits a small cell, and needn't be the one in which a real film grows. The Si ends in a plane of 4 Si. The next plane has 4 Si, and the one over it 4 Ni and 2 Si. At the interface, 3 Si lie off the contact's own sites, and are counted with it. The bonds from the semiconductor to the contact, up to 1.2 times the sum of the covalent radii, are 4 Si–Si of 2.31 to 2.40 Å. The slab has 29 Å of the semiconductor under 15 Å of the contact. The contact's far face is held on the strained crystal's sites, and is bare. Hydrogen closes every bond of the semiconductor's far face. The learned potential PET-MAD searched over where each crystal ends and how the two lie, with single atoms of Ni and Si added or removed, and r²SCAN relaxed 10 of its lowest structures. The lowest of those was taken. Short anneals with that potential then found no lower arrangement of the same atoms. The search may have missed a lower structure, and kept only abrupt ones, so any mixing or further reaction of the two crystals is left out. The structure wasn't compared with a measured one.", "definitions": "The segregation energy is that of the cell with S on the lowest site found at the interface, less that with it on the lowest found in one side's interior, both in place of Si. It is negative where the dopant prefers the interface, which reaches from about 4.6 Å under the boundary to 3.5 Å over it. The boundary is the height at which Si, below, meets NiSi. The energies in sites count from that lowest site at the interface. Every cell is neutral and has one dopant, so in an interior too the dopants form a sheet. Its carriers can pass to the other side, 1 to 2 nm away, so that reference isn't a bulk crystal's at a set Fermi level. The shift is the doped cell's barrier for electrons less the clean cell's, from the electrostatic potential at the deep atoms of each side, so that it includes any band bending in the first 1 to 2 nm. The barrier for holes changes by as much the other way. A barrier lies between the Fermi level and a band edge of bulk Si, and is negative where the Fermi level is in that band. S was also tried in place of Ni or as an interstitial, with DFT only where the potential put that near the lowest. Sites that replace different atoms are compared at the chemical potentials that the crystals Si and NiSi set.", "warnings": ["Some of these results are doubtful; see the notes after them."], "dopant_density_in_1e14_per_cm2": 1.95, "segregation_energy_eV": {"from the interior of Si": {"r2SCAN": -3.07, "HSE06": -3.26}, "from the interior of NiSi": {"r2SCAN": -2.5, "HSE06": -2.61}}, "electron_barrier_shift_eV": {"r2SCAN": -0.15, "HSE06": -0.12}, "lowest_site_at_the_interface": {"relaxed_in": "r2SCAN", "place": "the first atomic layer of NiSi", "sort": "in place of Si", "height_over_the_boundary_A": 0.7, "neighbours": "2 Si at 2.17 to 2.31 Å and 1 Ni at 2.18 Å", "replaces_atom": 86}, "partition_energy_eV": {"inside NiSi less inside Si": {"r2SCAN": -0.58, "HSE06": -0.65}}, "barriers_eV": {"r2SCAN": {"clean": {"for electrons": 0.39, "for holes": 0.39}, "doped": {"for electrons": 0.24, "for holes": 0.54}}, "HSE06": {"clean": {"for electrons": 0.52, "for holes": 0.64}, "doped": {"for electrons": 0.4, "for holes": 0.76}}}, "at_a_lower_density_in_r2SCAN": {"dopant_density_in_1e14_per_cm2": 0.97, "segregation_energy_eV": {"from the interior of Si": -3.15, "from the interior of NiSi": -2.63}, "electron_barrier_shift_eV": -0.08, "neighbours_at_the_interface": "2 Si at 2.17 to 2.31 Å and 1 Ni at 2.19 Å"}, "sites": [{"relaxed_in": "r2SCAN", "place": "the interior of Si", "sort": "as an interstitial", "height_over_the_boundary_A": -15.7, "neighbours": "2 Si at 2.10 to 2.11 Å", "counts_as_the_interface": false, "energy_eV": {"r2SCAN": 3.08}}, {"relaxed_in": "r2SCAN", "place": "the interior of Si", "sort": "in place of Si", "height_over_the_boundary_A": -14.5, "neighbours": "4 Si at 2.38 to 2.55 Å", "replaces_atom": 36, "counts_as_the_interface": false, "energy_eV": {"r2SCAN": 3.07, "HSE06": 3.26}, "raises_the_upper_ends_levels_against_the_lowers_by_eV": {"r2SCAN": 0.46}}, {"relaxed_in": "r2SCAN", "place": "the third atomic layer of Si", "sort": "in place of Si", "height_over_the_boundary_A": -4.4, "neighbours": "3 Si at 2.31 to 2.37 Å", "replaces_atom": 79, "largest_move_of_another_atom_A": 0.8, "counts_as_the_interface": true, "energy_eV": {"r2SCAN": 2.34, "HSE06": 2.44}, "electron_barrier_shift_eV": {"r2SCAN": -0.38, "HSE06": -0.49}}, {"relaxed_in": "r2SCAN", "place": "the first atomic layer of Si", "sort": "in place of Si", "height_over_the_boundary_A": -1.3, "neighbours": "3 Si at 2.33 to 2.36 Å", "replaces_atom": 85, "largest_move_of_another_atom_A": 1.0, "counts_as_the_interface": true, "energy_eV": {"r2SCAN": 2.03}, "electron_barrier_shift_eV": {"r2SCAN": -0.34}}, {"relaxed_in": "r2SCAN", "place": "the interface", "sort": "in place of Si", "height_over_the_boundary_A": 0.7, "neighbours": "2 Si at 2.22 to 2.27 Å and 1 Ni at 2.32 Å", "replaces_atom": 81, "moved_off_that_site_A": 1.3, "counts_as_the_interface": true, "energy_eV": {"r2SCAN": 0.96}, "electron_barrier_shift_eV": {"r2SCAN": 0.08}}, {"relaxed_in": "r2SCAN", "place": "the first atomic layer of NiSi", "sort": "in place of Si", "height_over_the_boundary_A": 0.7, "neighbours": "2 Si at 2.17 to 2.31 Å and 1 Ni at 2.18 Å", "replaces_atom": 86, "counts_as_the_interface": true, "energy_eV": {"r2SCAN": 0.0, "HSE06": 0.0}, "electron_barrier_shift_eV": {"r2SCAN": -0.15, "HSE06": -0.12}}, {"relaxed_in": "r2SCAN", "place": "the first atomic layer of NiSi", "sort": "in place of Si", "height_over_the_boundary_A": 0.8, "neighbours": "2 Si at 2.21 to 2.28 Å and 1 Ni at 2.32 Å", "replaces_atom": 81, "moved_off_that_site_A": 1.2, "counts_as_the_interface": true, "energy_eV": {"r2SCAN": 1.05}, "electron_barrier_shift_eV": {"r2SCAN": 0.06}}, {"relaxed_in": "r2SCAN", "place": "the first atomic layer of NiSi", "sort": "in place of Si", "height_over_the_boundary_A": 0.9, "neighbours": "2 Si at 2.23 to 2.33 Å and 2 Ni at 2.29 to 2.40 Å", "replaces_atom": 77, "counts_as_the_interface": true, "energy_eV": {"r2SCAN": 1.04}, "electron_barrier_shift_eV": {"r2SCAN": -0.08}}, {"relaxed_in": "r2SCAN", "place": "the interior of NiSi", "sort": "in place of Si", "height_over_the_boundary_A": 7.9, "neighbours": "6 Ni at 2.18 to 2.38 Å", "replaces_atom": 112, "counts_as_the_interface": false, "energy_eV": {"r2SCAN": 2.5, "HSE06": 2.61}}, {"relaxed_in": "r2SCAN", "place": "the interior of NiSi", "sort": "in place of Si", "height_over_the_boundary_A": 8.4, "neighbours": "6 Ni at 2.20 to 2.35 Å", "replaces_atom": 136, "counts_as_the_interface": false, "energy_eV": {"r2SCAN": 2.59}}], "change_in_an_electrons_potential_energy": {"about": "In r²SCAN, with the dopant on that lowest site: the median over the other atoms in slices of 4 Å, against the deep atoms of Si.", "height_over_the_boundary_A": [-30, -27, -23, -18, -14, -10, -6, -2, 2, 6, 10, 14, 16], "eV": [0.0, 0.0, 0.0, 0.0, 0.0, 0.0, 0.0, 0.03, 0.14, 0.13, 0.15, 0.15, 0.15]}, "structures": {"about": "Cartesian positions in Å, both relaxed in r²SCAN. The doped one has the lowest site at the interface, and began from PET-MAD's relaxed structure. Atoms count from 1.", "cell": [[0.0, 6.6678, 0.0], [-7.6993, 0.0, 0.0], [0.0, 0.0, 60.8106]], "boundary_z": 38.18, "held_atoms": [1, 2, 8, 9, 15, 16, 22, 23, 29, 30, 31, 32, 126, 127, 128, 129, 130, 131, 132, 133, 145, 146, 147, 148, 149, 150, 151, 152], "clean": ["Si -5.764 3.333 7.995", "Si -3.839 4.444 8.755", "Si -3.841 4.445 11.110", "Si -1.916 5.556 11.897", "Si -1.918 5.556 14.254", "Si -7.692 6.667 15.041", "Si -7.694 6.668 17.399", "Si -7.689 6.666 7.995", "Si -5.764 1.110 8.755", "Si -5.766 1.111 11.110", "Si -3.841 2.222 11.897", "Si -3.843 2.222 14.254", "Si -1.918 3.333 15.040", "Si -1.919 3.334 17.398", "Si -1.914 3.333 7.995", "Si -7.689 4.444 8.755", "Si -7.691 4.445 11.110", "Si -5.766 5.556 11.897", "Si -5.767 5.556 14.254", "Si -3.843 6.667 15.041", "Si -3.844 6.668 17.399", "Si -3.839 6.666 7.995", "Si -1.914 1.110 8.755", "Si -1.916 1.111 11.110", "Si -7.691 2.222 11.897", "Si -7.692 2.222 14.254", "Si -5.768 3.333 15.040", "Si -5.769 3.334 17.398", "H -5.764 3.333 6.500", "H -7.689 6.666 6.500", "H -1.914 3.333 6.500", "H -3.839 6.666 6.500", "Si -5.769 1.111 18.185", "Si -5.771 1.112 20.543", "Si -3.846 2.223 21.330", "Si -3.848 2.224 23.688", "Si -1.924 3.335 24.477", "Si -1.927 3.335 26.836", "Si -7.701 4.447 27.620", "Si -7.705 4.447 29.979", "Si -5.787 5.563 30.772", "Si -7.694 4.445 18.184", "Si -7.695 4.445 20.542", "Si -5.770 5.556 21.327", "Si -5.771 5.556 23.684", "Si -3.848 6.668 24.470", "Si -3.850 6.668 26.827", "Si -1.921 1.106 27.607", "Si -1.919 1.102 29.961", "Si -7.706 2.220 30.753", "Si -1.919 1.111 18.186", "Si -1.921 1.112 20.544", "Si -7.696 2.223 21.331", "Si -7.697 2.224 23.690", "Si -5.772 3.335 24.477", "Si -5.774 3.337 26.837", "Si -3.850 4.451 27.625", "Si -3.853 4.455 29.987", "Si -1.925 5.557 30.784", "Si -3.844 4.445 18.184", "Si -3.845 4.445 20.541", "Si -1.921 5.556 21.329", "Si -1.922 5.557 23.686", "Si -7.695 6.667 24.469", "Si -7.695 6.666 26.825", "Si -5.773 1.112 27.617", "Si -5.773 1.114 29.975", "Si -3.835 2.222 30.738", "Si -5.798 5.563 33.134", "Si -3.870 0.010 33.894", "Si -3.900 0.019 36.244", "Si -2.466 1.166 39.442", "Si -7.708 2.221 33.108", "Si -5.756 3.308 33.832", "Si -5.720 3.309 36.163", "Si -3.847 4.466 37.010", "Si -4.459 4.518 39.267", "Si -1.931 5.559 33.153", "Si -0.018 0.022 33.955", "Si -0.022 0.046 36.338", "Si -5.736 1.171 39.537", "Si -3.822 2.220 33.085", "Si -1.918 3.331 33.937", "Si -1.917 3.329 36.315", "Si -7.625 4.435 36.931", "Si -6.796 4.504 39.088", "Ni -0.251 4.511 40.892", "Ni -4.119 6.390 40.586", "Ni -2.935 6.154 42.953", "Ni -6.649 4.504 42.990", "Si -1.287 4.507 42.937", "Si -6.411 6.209 41.332", "Si -1.841 6.068 40.905", "Si -4.433 4.504 42.044", "Ni -4.482 4.506 44.382", "Ni -0.663 6.203 44.421", "Si -2.921 6.168 45.222", "Si -6.087 6.167 44.586", "Si -0.969 4.506 45.960", "Ni -0.275 1.161 40.704", "Ni -4.120 2.625 40.572", "Ni -2.932 2.857 42.950", "Ni -6.735 1.175 43.041", "Si -1.319 1.171 42.796", "Si -6.422 2.802 41.316", "Si -1.830 2.938 40.898", "Si -4.513 1.179 42.290", "Ni -4.459 1.173 44.488", "Ni -0.663 2.810 44.419", "Si -2.919 2.846 45.221", "Si -6.087 2.845 44.589", "Si -0.984 1.173 45.986", "Si -5.783 1.142 37.133", "Si -2.011 1.109 37.122", "Ni -7.106 6.168 46.731", "Ni -3.223 4.506 46.779", "Si -5.490 4.506 46.557", "Ni -0.964 4.506 48.223", "Ni -4.854 6.166 48.154", "Ni -3.620 6.172 50.486", "Ni -7.413 4.506 50.539", "Si -1.994 4.506 50.356", "Si -7.100 6.171 48.990", "Si -2.577 6.169 48.375", "Si -5.177 4.506 49.728", "Ni -5.131 4.506 51.980", "Ni -1.325 6.173 51.924", "Ni -0.077 6.173 54.255", "Ni -3.883 4.506 54.311", "Si -6.162 4.506 54.104", "Si -3.571 6.173 52.748", "Si -6.744 6.173 52.130", "Si -1.636 4.506 53.486", "Ni -7.107 2.845 46.732", "Ni -3.230 1.173 46.799", "Si -5.508 1.172 46.588", "Ni -0.968 1.173 48.227", "Ni -4.854 2.846 48.154", "Ni -3.620 2.840 50.486", "Ni -7.413 1.172 50.532", "Si -1.996 1.172 50.365", "Si -7.100 2.842 48.990", "Si -2.577 2.843 48.376", "Si -5.171 1.172 49.724", "Ni -5.131 1.172 51.980", "Ni -1.325 2.839 51.924", "Ni -0.077 2.839 54.255", "Ni -3.883 1.172 54.311", "Si -6.162 1.172 54.104", "Si -3.571 2.839 52.748", "Si -6.744 2.839 52.130", "Si -1.636 1.172 53.486"], "doped": ["Si -5.764 3.333 8.018", "Si -3.839 4.444 8.778", "Si -3.845 4.450 11.133", "Si -1.922 5.561 11.921", "Si -1.926 5.566 14.278", "Si -7.701 6.677 15.064", "Si -7.706 6.682 17.423", "Si -7.689 6.666 8.018", "Si -5.764 1.110 8.778", "Si -5.770 1.116 11.133", "Si -3.846 2.227 11.920", "Si -3.851 2.232 14.278", "Si -1.927 3.343 15.064", "Si -1.931 3.347 17.422", "Si -1.914 3.333 8.018", "Si -7.689 4.444 8.778", "Si -7.695 4.450 11.133", "Si -5.771 5.561 11.921", "Si -5.776 5.566 14.278", "Si -3.852 6.677 15.065", "Si -3.856 6.682 17.423", "Si -3.839 6.666 8.018", "Si -1.914 1.110 8.778", "Si -1.921 1.116 11.133", "Si -7.696 2.227 11.920", "Si -7.700 2.232 14.278", "Si -5.776 3.343 15.064", "Si -5.781 3.348 17.422", "H -5.764 3.333 6.523", "H -7.689 6.666 6.523", "H -1.914 3.333 6.523", "H -3.839 6.666 6.523", "Si -5.782 1.125 18.209", "Si -5.787 1.130 20.567", "Si -3.863 2.242 21.354", "Si -3.868 2.246 23.712", "Si -1.945 3.358 24.501", "Si -1.952 3.361 26.860", "Si -7.727 4.474 27.644", "Si -7.737 4.479 30.002", "Si -5.818 5.595 30.793", "Si -7.707 4.459 18.208", "Si -7.712 4.463 20.566", "Si -5.787 5.574 21.351", "Si -5.791 5.578 23.708", "Si -3.869 6.691 24.496", "Si -3.875 6.695 26.853", "Si -1.946 1.132 27.632", "Si -1.947 1.131 29.985", "Si -7.738 2.254 30.778", "Si -1.932 1.125 18.210", "Si -1.937 1.130 20.568", "Si -7.712 2.242 21.355", "Si -7.717 2.247 23.713", "Si -5.793 3.358 24.501", "Si -5.799 3.364 26.860", "Si -3.876 4.477 27.649", "Si -3.883 4.484 30.010", "Si -1.957 5.586 30.809", "Si -3.857 4.459 18.208", "Si -3.861 4.463 20.566", "Si -1.937 5.575 21.354", "Si -1.942 5.580 23.713", "Si -7.715 6.691 24.495", "Si -7.718 6.694 26.852", "Si -5.797 1.142 27.647", "Si -5.800 1.149 30.008", "Si -3.856 2.254 30.771", "Si -5.836 5.603 33.152", "Si -3.910 0.044 33.923", "Si -3.964 0.049 36.273", "Si -2.560 1.158 39.460", "Si -7.744 2.262 33.133", "Si -5.784 3.345 33.837", "Si -5.749 3.313 36.158", "Si -3.914 4.495 37.042", "Si -4.560 4.489 39.308", "Si -1.970 5.594 33.178", "Si -0.060 0.062 33.968", "Si -0.085 0.085 36.346", "Si -5.764 1.176 39.567", "Si -3.840 2.256 33.121", "Si -1.942 3.378 33.997", "Si -1.946 3.366 36.400", "Si -7.611 4.486 36.929", "S -6.839 4.495 38.951", "Ni -0.243 4.502 40.832", "Ni -4.168 6.360 40.588", "Ni -2.933 6.143 42.949", "Ni -6.658 4.502 42.972", "Si -1.289 4.501 42.875", "Si -6.431 6.257 41.412", "Si -1.847 6.079 40.901", "Si -4.451 4.497 42.050", "Ni -4.473 4.501 44.382", "Ni -0.659 6.174 44.415", "Si -2.916 6.155 45.221", "Si -6.077 6.149 44.602", "Si -0.967 4.502 45.973", "Ni -0.293 1.167 40.714", "Ni -4.158 2.632 40.588", "Ni -2.932 2.856 42.948", "Ni -6.737 1.167 43.106", "Si -1.320 1.166 42.815", "Si -6.431 2.745 41.418", "Si -1.843 2.918 40.897", "Si -4.508 1.164 42.313", "Ni -4.449 1.167 44.509", "Ni -0.660 2.829 44.414", "Si -2.916 2.848 45.219", "Si -6.077 2.853 44.602", "Si -0.975 1.169 45.970", "Si -5.850 1.166 37.164", "Si -2.070 1.129 37.153", "Ni -7.105 6.163 46.731", "Ni -3.217 4.502 46.791", "Si -5.483 4.502 46.560", "Ni -0.962 4.504 48.228", "Ni -4.850 6.165 48.156", "Ni -3.617 6.170 50.486", "Ni -7.412 4.505 50.537", "Si -1.992 4.505 50.360", "Si -7.099 6.172 48.991", "Si -2.573 6.170 48.376", "Si -5.176 4.504 49.729", "Ni -5.131 4.506 51.980", "Ni -1.325 6.173 51.924", "Ni -0.077 6.173 54.255", "Ni -3.883 4.506 54.311", "Si -6.162 4.506 54.104", "Si -3.571 6.173 52.748", "Si -6.744 6.173 52.130", "Si -1.636 4.506 53.486", "Ni -7.105 2.843 46.732", "Ni -3.223 1.169 46.793", "Si -5.505 1.169 46.599", "Ni -0.965 1.170 48.219", "Ni -4.850 2.842 48.157", "Ni -3.617 2.840 50.486", "Ni -7.413 1.171 50.534", "Si -1.994 1.171 50.364", "Si -7.098 2.837 48.991", "Si -2.573 2.837 48.377", "Si -5.169 1.170 49.727", "Ni -5.131 1.172 51.980", "Ni -1.325 2.839 51.924", "Ni -0.077 2.839 54.255", "Ni -3.883 1.172 54.311", "Si -6.162 1.172 54.104", "Si -3.571 2.839 52.748", "Si -6.744 2.839 52.130", "Si -1.636 1.172 53.486"]}, "notes_on_the_results": {"warnings": ["On some of the other sites r²SCAN's Fermi level reaches a band edge, which limits their shifts.", "A form of the main sites' sort that r²SCAN puts up to 0.4 eV lower was set aside, in which an atom beside S bonds to one beside its copy in the next cell. Where such forms were tried in a wider cell of bulk-like Si, they didn't survive."]}, "run_times": ["r²SCAN relaxation in our DFT code, 35 runs (152 to 304 atoms): 154 to 480 s each on 16 vCPUs (AMD EPYC, Intel Xeon).", "search of the dopant's sites with the learned potential PET-MAD (152 atoms): 914 s on 16 vCPUs (AMD EPYC).", "r²SCAN single point in our DFT code, 30 runs (2 to 304 atoms): 3 to 616 s each on 16 vCPUs (AMD EPYC).", "HSE06 single point in our DFT code, 10 runs (152 atoms): 268 to 523 s each on 32 vCPUs (AMD EPYC).", "r²SCAN band edges of a bulk crystal in our DFT code, 2 runs (2 atoms): 5 s each on 16 vCPUs (AMD EPYC).", "HSE06 band edges of a bulk crystal in our DFT code (2 atoms): 7 s on 16 vCPUs (AMD EPYC)."]}